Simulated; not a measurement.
{"formula": "H4B2O4", "space_group": "P2_1/c", "property": "relaxed structure and ground state", "method": {"name": "LDA", "program": "dft", "in_general": "The crystal is relaxed with density functional theory in a plane-wave PAW code, using LDA, the local density approximation, with spin. DFT starts from a learned potential's guess (PET-MAD or PET-OMat) where that lies near the starting structure, and from the starting structure too where the guess goes far. A few collinear magnetic orders are tried wherever a moment survives, and the relaxation keeps the starting symmetry unless such an order lowers it. All this is at 0 K, for perfectly ordered crystals, without zero-point energy, spin–orbit coupling, a Hubbard U or long-range dispersion forces.", "caveats": ["Its PAW files were made for PBE, and in tests two programs' LDA formation energies typically differed by 0.01 eV per atom, and by 0.02 in oxides."]}, "notes": ["Its formula, as written here, counts as 2 formula units."], "values": {"volume_Å3_per_atom": 7.9, "density_g_per_cm3": 1.88, "formation_energy_eV_per_atom": -1.609, "band_gap_eV": 4.26, "least_direct_gap_eV": 4.27, "magnetic_order": "none"}, "structure": {"cell": {"a": 6.897, "b": 7.401, "c": 6.819, "beta": 114.8}, "sites": [["H", "4e", 0.0747, 0.1869, 0.0712], ["H", "4e", 0.1861, 0.5744, 0.687], ["H", "4e", 0.3512, 0.6294, 0.3595], ["H", "4e", 0.3696, 0.1455, 0.8724], ["B", "4e", 0.0811, 0.5796, 0.0861], ["B", "4e", 0.421, 0.0835, 0.4203], ["O", "4e", 0.0516, 0.7387, 0.5577], ["O", "4e", 0.2371, 0.0535, 0.2397], ["O", "4e", 0.2574, 0.5274, 0.2634], ["O", "4e", 0.4732, 0.2404, 0.972]], "relaxed_in": "LDA", "starting_structure": "a measured one from the Crystallography Open Database", "before_relaxation": {"space_group": "P2_1/c", "cell": {"a": 7.409, "b": 7.666, "c": 7.042, "beta": 116.04}, "sites": [["H", "4e", 0.048, 0.211, 0.042], ["H", "4e", 0.208, 0.546, 0.708], ["H", "4e", 0.328, 0.605, 0.334], ["H", "4e", 0.392, 0.176, 0.901], ["B", "4e", 0.08, 0.5763, 0.0839], ["B", "4e", 0.4235, 0.0816, 0.4243], ["O", "4e", 0.0537, 0.7468, 0.5591], ["O", "4e", 0.2462, 0.0551, 0.2479], ["O", "4e", 0.2498, 0.5226, 0.2543], ["O", "4e", 0.4758, 0.2485, 0.9797]]}}, "measured": ["Measured at an unlisted temperature: a = 7.409 Å, b = 7.666 Å, c = 7.042 Å and β = 116.04° (Baber et al., New Journal of Chemistry, 2003; COD 7050579). The relaxed volume is 12.1% smaller. In the measured cell, the relaxed fractional coordinates put every atom but H within 0.08 Å of its measured place, and every H within 0.31 Å. A measured place of H is often rough, above all where it was found with X-rays, which hardly see H and put it too near the atom that it is bonded to."], "notes_on_the_results": {"notes": ["Relaxed H₄B₂O₄ (its formula unit is taken as H₂BO₂): space group P2_1/c, 40 atoms in the primitive cell, 7.90 Å³ per atom, 1.88 g/cm³", "Neighbours: H1, H2, H3 and H4 have 1 O at 1.02 to 1.03 Å, and face 1 O at 1.51 to 1.57 Å (O–H···O 163 to 166°). B1 and B2 have 2 O at 1.36 to 1.37 Å (116° apart) and 1 B at 1.70 to 1.71 Å. O1, O2, O3 and O4 have 1 H at 1.02 to 1.03 Å and 1 B at 1.36 to 1.37 Å.", "The strongest bonds, judged by their lengths, form separate H₄B₂O₄ groups, and the shortest contact between those is H–O at 1.51 Å. Between atoms other than H it is O–O at 2.53 Å.", "DFT ends in this structure both from the starting structure and from a learned potential's guess.", "Formation energy: −1.609 eV per atom, from H₂ molecules, α-rhombohedral B (space group R-3m) and O₂ molecules.", "Magnetism: no moments survive from a start with parallel spins.", "Band gap (LDA): 4.26 eV, indirect, from a point near k = (0.17, 0.03, −0.39) to Γ. The least direct gap is 4.27 eV, at Γ. Here k is in the reciprocal axes of the conventional cell."]}, "run_times": {"this_calculation": ["The learned potential PET-MAD, first guess at the structure, which DFT may not use (40 atoms): 18 s on 4 vCPUs (AMD EPYC).", "LDA single point, 2 runs (40 atoms, 36 k-points, spin-polarised): 5 s each on 16 vCPUs (AMD EPYC).", "LDA relaxation, 4 runs (40 atoms): from 3 s (3×3×3 k-mesh, 2 steps) to 8 s (36 k-points, 13 steps) on 16 vCPUs (AMD EPYC), summing to 23 s.", "LDA single point with band energies, 2 runs (40 atoms, 36 k-points): 4 s (bands at 22 k-points) and 7 s (bands at 85 k-points) on 16 vCPUs (AMD EPYC).", "Together these used 13 vCPU-minutes."]}}